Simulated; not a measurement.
{"step": "NO* → N* + O*", "face": "IrSi(011)", "about": "Part of a network of reactions for the thermal atomic layer deposition of IrSi on itself. The slab was cut from the crystal at rev-vdW-DF2's lattice (a = 5.556, b = 3.295, c = 6.265 Å), and is 7.4 Å thick, with its lowest 50% of atoms held and Si outermost. In rev-vdW-DF2 it had the lowest surface energy, by only 1 to 3%, of 38 endings of 9 low-index faces that aren't polar, each in its smallest cell, at chemical potentials midway between those of the film's equilibria with its two neighbouring solids. In rev-vdW-DF2's tests of this slab with Cl, CO and an adatom, a finer k-mesh than the energies' moved an energy of adsorption by up to 0.03 eV (1.6%), and more held layers by 0.07 eV (4.1%), where the percentages are of those energies' mean size.", "method": "Plane-wave PAW DFT in our DFT code. rev-vdW-DF2 made the structures and vibrations, from starts that learned potentials proposed, and r²SCAN+rVV10, optB88-vdW and RPBE are single points on those structures. optB88-vdW is close kin to rev-vdW-DF2, so their agreement shows little, and RPBE has no dispersion, so it binds large fragments too weakly. A star marks what is adsorbed. Each fragment is alone in its cell on a clean face, where a film that grows is crowded and rough. Energies are electronic, with no zero-point energy unless they say so. The slab is Ir48Si48, with its lowest 48 atoms held, in a cell of 1.57 nm² by 22.5 Å, with a dipole correction. Its k-mesh is 2×2 shifted for structures and 2×2 shifted for energies, which are extrapolated from a Gaussian smearing of 0.2 eV. Each energy had a search for lower electronic states. rev-vdW-DF2's also tested for a magnet, and the other methods have spin only where it found one. Wavenumbers are with the slab held still, so by the reduced mass the stretch of a bond to one of its atoms is too low, by up to about half where that atom is much the lighter. Reactants and products are each at their lowest found, and apart, from runs that aren't among those timed here. Atoms count as bonded within 1.22 times the sum of their covalent radii plus 0.1 Å, and hollows of different stacking aren't told apart.", "search": "The learned potential PET-MAD began 18 scans and 40 guesses with the bonds half made, and refined the lowest, which it also tried at 24 other places. Another learned potential climbed from 32 copies of the lowest tops. DFT tried 4 of the lowest paths, and a lower one may exist. Moves between sites and conformers are taken to be faster than the step. One calculator jumped between all these structures, which is the likely cause of any warning on its trajectory's energy.", "known_errors": ["Against 15 barriers of small molecules on Ru, Rh, Ir and NiAl, derived from measurements (three are those of functionals that match molecular beams, one of them RPBE), the mean absolute error was 0.41 eV (46% of the mean size) in rev-vdW-DF2, 0.50 (55%) in r²SCAN+rVV10, 0.35 (39%) in optB88-vdW and 0.16 (18%) in RPBE. On average rev-vdW-DF2 put the 7 from the gas 0.56 eV (77%) too low, the 5 splittings on the surface 0.29 eV (31%) too low and the 3 recombinations 0.28 eV (22%) too high. In rev-vdW-DF2, 29 differences between them of over 0.2 eV (0.87 on average) were 58% off, and 86% had the right sign. So rev-vdW-DF2 missed our pass mark (0.2 eV and 25%, with differences under 50% off and 85% right in sign). RPBE met it. Trends between faces are barely tested. No measured case had a halogen, a precursor or a large ligand, or was on Mo or a silicide.", "A random 162 steps were searched again on PET-MAD alone, about three times as hard and from another seed. In rev-vdW-DF2 its top was over 0.1 eV lower (about 14% of a typical barrier) in 24, and that much higher in 11. Only 10 of the lower ones were converged saddles that lead to the products, and those were at most 0.5 eV lower.", "As a test of the program alone, VASP made r²SCAN+rVV10 single points on the same structures for 1099 steps of smaller fragments without spin. Its barriers differed from our DFT code's by a mean 0.004 eV (0.6% of their mean size), and by at most 0.03."], "outcome": "The top is a saddle that was converged on DFT's forces, with a negative curvature along its mode. DFT relaxations from its two sides gave the structures before and after it. Those could stop at 0.05 eV/Å, so either may be a shelf and no true minimum.", "top_above_the_reactants_eV": {"rev-vdW-DF2": 0.43, "r²SCAN+rVV10": 0.31, "optB88-vdW": 0.44, "RPBE": 0.44, "range": "0.13 eV, 32% of their mean size (0.13 eV without RPBE)"}, "reaction_energy_eV": {"rev-vdW-DF2": -0.89, "r²SCAN+rVV10": -1.1, "optB88-vdW": -0.94, "RPBE": -0.76, "range": "0.34 eV, 37% of their mean size (0.21 eV without RPBE)", "signs": "agree"}, "rates": {"about": "By transition-state theory, at kT/h over the highest in free energy of the top and the two sides, with no tunnelling, diffusion or count of equivalent paths. Where two fragments meet, a constant is per site, and is to be multiplied by both coverages. The adsorbate's atoms vibrate harmonically on a rigid slab, with imaginary modes and those under 50 cm⁻¹ raised to that, which understates the entropy of what is loosely bound.", "°C": [200, 300, 400], "forward": {"rev-vdW-DF2_zero_point_change_to_the_top_eV": -0.04, "rev-vdW-DF2_prefactor_over_the_top_at_300_°C_per_s": "1.2e+13", "log10_rate_constant_per_s": {"rev-vdW-DF2": [8.9, 9.7, 10.2], "r²SCAN+rVV10": [10.2, 10.7, 11.1], "optB88-vdW": [8.8, 9.6, 10.2], "RPBE": [8.8, 9.6, 10.1], "range": [1.4, 1.1, 1.0], "range_without_RPBE": [1.4, 1.1, 0.9]}}, "backward": {"rev-vdW-DF2_zero_point_change_to_the_top_eV": -0.04, "rev-vdW-DF2_prefactor_over_the_top_at_300_°C_per_s": "1.2e+13", "log10_rate_constant_per_s": {"rev-vdW-DF2": [-0.7, 1.7, 3.5], "r²SCAN+rVV10": [-1.6, 1.0, 2.8], "optB88-vdW": [-1.2, 1.3, 3.1], "RPBE": [0.6, 2.8, 4.4], "range": [2.2, 1.8, 1.6], "range_without_RPBE": [0.9, 0.7, 0.7]}}}, "in_rev-vdW-DF2": {"apart": {"NO*": "N to 2 Ir; O to 1 Si", "N*": "N to 2 Ir and 1 Si", "O*": "O to 1 Ir and 1 Si"}, "along_the_path": {"before": {"eV_against_the_top_on_the_structures_mesh": -0.39, "parting_N1–O2_Å": 1.46, "bonded": "N to 1 Ir and 1 Si; O to 1 Si"}, "top": {"eV_against_the_top_on_the_structures_mesh": 0.0, "parting_N1–O2_Å": 2.02, "bonded": "N to 1 Ir and 1 Si; O to 1 Si"}, "after": {"eV_against_the_top_on_the_structures_mesh": -0.78, "parting_N1–O2_Å": 3.17, "bonded": "N to 1 Ir and 1 Si; O to 1 Ir and 1 Si"}}, "at_the_top": {"bonds_to_the_slab_Å": {"N1–Si(s)": [1.81], "N1–Ir(s)": [1.96], "O2–Si(s)": [1.62]}, "bader_charge_e": -2.03, "bader_charges_e": {"N1": -0.91, "O2": -1.12}, "work_function_eV": {"clean": 4.95, "with_it": 5.4}, "d_band_centre_of_the_bonded_atoms_when_clean_eV": -2.14, "largest_move_of_a_slab_atom_Å": 0.25, "wavenumbers_cm-1": "301i 127 241 449 549 713", "structure_Å": "N1 0.00 0.00 1.01; O2 0.45 -1.85 1.66; Ir(s) -0.70 -0.44 -0.77; Si(s) 1.43 0.69 0.14; Si(s) 0.10 -2.54 0.24"}}, "run_times": ["a search for a fragment's poses with the learned potential PET-MAD (98 atoms): 231 s on 16 vCPUs (AMD EPYC).", "a search for a step's saddles with the learned potential PET-MAD (98 atoms): 526 s on 16 vCPUs (AMD EPYC).", "rev-vdW-DF2 search for a saddle and its ends in our DFT code, with the learned potential PET-MAD choosing the steps, 2 runs (98 atoms): 1,191 to 1,559 s each on 16 vCPUs (Intel Xeon).", "rev-vdW-DF2 relaxation of a slab in our DFT code (96 atoms): 55 s on 16 vCPUs (AMD EPYC).", "rev-vdW-DF2 single point on a slab in our DFT code, with a search for lower electronic states, 3 runs (96 to 98 atoms): 24 to 275 s each on 16 vCPUs (AMD EPYC).", "r²SCAN+rVV10 single point on a slab in our DFT code, with a search for lower electronic states, 2 runs (96 to 98 atoms): 126 to 128 s each on 16 vCPUs (AMD EPYC).", "optB88-vdW single point on a slab in our DFT code, with a search for lower electronic states, 2 runs (96 to 98 atoms): 24 to 35 s each on 16 vCPUs (AMD EPYC).", "RPBE single point on a slab in our DFT code, with a search for lower electronic states, 2 runs (96 to 98 atoms): 22 to 23 s each on 16 vCPUs (AMD EPYC).", "searches for saddles and their ends with a learned potential, and not DFT (98 atoms): 18 s on one shared H100.", "rev-vdW-DF2 force constants of an adsorbate by finite differences in our DFT code (98 atoms): 231 s on 16 vCPUs (AMD EPYC)."]}